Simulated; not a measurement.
{"formula": "Sc2O2(SeO3)", "space_group": "P2_1/c", "property": "vacancy", "of": {"defect": "O vacancy", "site": ["O", "4e", 0.4531, 0.6473, 0.1008], "charge": 0}, "method": {"name": "r²SCAN supercell, relaxed in a fixed cell", "program": "dft", "known_error": "In 25 pure metals the vacancy's energy was 0.3 eV from the measured one on average and up to 1.1 eV off, and O's in twelve oxides 0.8 eV and up to 1.9; no alloy or metallic compound was checked, and of magnetic compounds only two oxides, whose O vacancies were 0.3 and 0.9 eV too high."}, "notes": ["It is in a supercell of 128 atoms that repeats every 11.2 Å.", "In the compound the chemical potential of O is at most its element's, and wherever it is lower, the vacancy costs less by as much.", "Only the neutral defect was calculated, though in a crystal with a gap a charged one may cost less.", "An element's sites are numbered in the order in which the structure lists them.", "The remaining notes are on the crystal's structure and ground state.", "The gap in r²SCAN is typically 20 to 30% too narrow, by our tests."], "values": {"formation_energy_with_its_atom_put_in_its_element_eV": 3.0, "the_same_with_no_atom_moved_eV": 3.3, "element_as": "O₂ molecules", "change_of_net_moment_muB": 0.0}, "structure": {"cell": {"a": 7.9, "b": 5.277, "c": 11.22, "beta": 113.14}, "sites": [["Sc", "4e", 0.0191, 0.0453, 0.1503], ["Sc", "4e", 0.1984, 0.0199, 0.4989], ["Se", "4e", 0.4047, 0.109, 0.8346], ["O", "4e", 0.0365, 0.7498, 0.5323], ["O", "4e", 0.1118, 0.6386, 0.8209], ["O", "4e", 0.2584, 0.1394, 0.9145], ["O", "4e", 0.2672, 0.2341, 0.6867], ["O", "4e", 0.4531, 0.6473, 0.1008]], "relaxed_in": "r²SCAN", "starting_structure": "a calculated one from the Materials Cloud three-dimensional crystals database, as copied in the data set Massive Atomic Diversity"}, "ground_state": {"method": "r²SCAN", "program": "dft", "energy_above_hull_meV_per_atom": 0, "magnetic_order": "none"}, "notes_on_the_results": {"notes": ["Of the sites that DFT relaxed, the cheapest is O5.", "Relaxing moves the nearest atom, Se, by 0.14 Å inwards.", "The crystal's gap in r²SCAN is 4.69 eV, and the vacancy leaves 2.0 electrons in it, about 1.8 eV above the valence band.", "A learned potential (PET-OMat) gave DFT its first guesses, and found no other low minimum by pushing the atoms around this vacancy. Also relaxed: O4, 0.38 eV higher (its largest move is Se's 0.23 Å and its highest filled level lies about 1.9 eV above the valence band); O3, 0.39 eV higher (its largest move is Se's 0.31 Å and its highest filled level lies about 1.8 eV above the valence band). Further sites were relaxed only with that potential, which puts O2 and O1 higher, though it can misrank them."]}, "run_times": {"this_property": ["The learned potential PET-OMat, relaxations of a supercell with a vacancy (127 atoms, 5 defect positions): 2.7 min on 16 vCPUs (Intel Xeon).", "r²SCAN relaxation in a fixed cell, 6 runs (4 k-points): from 44 s to 1.7 min (both of those: 127 atoms, 8 steps) on 16 vCPUs, summing to 7.1 min.", "r²SCAN single point, 15 runs: from 7 s (32 atoms, 48 k-points) to 1.8 min (127 atoms, 4 k-points, spin-polarised) on 16 vCPUs, summing to 11 min.", "r²SCAN single point (32 atoms, 16 k-points): 21 s on 4 vCPUs (Intel Xeon).", "Together these used 5.6 vCPU-hours.", "Its runs, timed or not, include those on the perfect crystal, but not any shared ones behind its element's energy."]}}